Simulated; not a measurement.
{"material": "amorphous SiO₂/largely crystalline HfO₂ with an oxide layer of 75% Sr and 25% Ca", "family": "dipole layers between amorphous silica and largely crystalline hafnia", "design": {"dopant": "Sr", "codopant": "Ca", "share": 25}, "added_cations_1e14_per_cm2": {"Ca": 1.81, "Sr": 5.44}, "method": "Learned potentials made this structure. NEP89 quenched the two films, and PET-MAD relaxed them, and then, with every mass set to 25 u, melted the middle of the stack at 5000 K, held it at 3200 K for 4.5 ps, cooled it to 1400 K in 9 ps and then to 100 K, and relaxed it. r²SCAN at 500 eV (PAW, Γ point, dipole correction) then relaxed it for up to 12 steps, towards 0.12 eV/Å. Atoms tagged 0 stayed where the potentials put them, and those tagged 2 moved as one body. The undoped stacks' and crystalline oxides' values were calculated beforehand in the DFT code, with the same PAW files. A threshold shift is the vacuum step of a blank, which is the same stack with a layer of HfO₂, less this stack's.", "check_against_measurements": "This method missed its check: for six elements, differences between mean shifts were 0.32 V off, where 0.25 was allowed and predicting no change gives 0.44. That supports a large change's direction, and not its size. The other quantities are unchecked. No measured shift was compared for Ca. Measured with Sr alone, in other stacks: the most negative of five caps of unknown dose (Kirsch et al., Applied Physics Letters, 2008), whose shifts were 0.25 to 0.6 V in size (Sivasubramani et al., VLSI Symposium 2007).", "limits": "There is no silicon channel, gate metal or fixed charge, and the layer was put at the interface by hand. The potentials have no explicit long-range electrostatics. PET-MAD's energies favour large dipoles more than r²SCAN's do, so it probably exaggerates differences between layers. The slab's free faces can set its gap. The melt's height is fixed by an assumed volume for each oxide, which the added thickness mostly repeats.", "note": "This is one small glass. Its step scatters from glass to glass by 0.6 to 1.2 V, depending on the layer, so only the mean of many is a prediction. A state's shares are as the DFT code divides it among the atoms, and another division would give other shares.", "zero_of_the_shifts": "The blank only adds HfO₂ to HfO₂, which should shift nothing, yet its vacuum step lies 0.26 ± 0.05 V from that of the stack with no layer, for an unknown cause. So the zero of these shifts is unsure by about that much, and those from the blank were mostly more negative than the measured ones.", "threshold_shift_of_all_cells_V": {"mean": -1.085, "standard_error": 0.088, "cells": 127, "mean_from_the_stack_with_no_layer": -0.816}, "r2SCAN": {"vacuum_step_hafnia_less_silica_eV": -1.017, "slab_gap_eV": 3.543, "highest_filled_state_shares": {"Si": 0.0, "O": 0.91, "Hf": 0.0, "Sr": 0.05, "Ca": 0.03}, "lowest_empty_state_shares": {"Si": 0.0, "O": 0.4, "Hf": 0.6, "Sr": 0.0, "Ca": 0.0}, "threshold_shift_V": -0.836, "largest_force_left_eV_per_angstrom": 0.106, "dopants": {"Ca": {"effective_coordination_number": 3.65, "oxygen_bond_angstrom": 2.258, "share_of_its_oxygens_on_Si": 0.33, "share_of_its_oxygens_on_Hf": 0.67}, "Sr": {"effective_coordination_number": 4.41, "oxygen_bond_angstrom": 2.472, "share_of_its_oxygens_on_Si": 0.53, "share_of_its_oxygens_on_Hf": 0.47}}, "Si_O_Si_bridges": 43, "oxygens_on_one_Si": 10, "O_O_bonds": 0}, "structure_from_the_learned_potentials": {"cell_angstrom": [10.5, 10.5, 29.0], "elements": "Si Si Si O O O O O Si O O O O O O O O O Si O Si O O O Si O O O O O Si O Si O O Si Si O Si Si Si O O O Si O O O Si O O Si O Si Si O O O O O O O O Si O O O Si Si O Si Si Hf O O Hf Hf O Hf O O O O O O Hf O Hf O Hf Hf O O Hf Hf O O O O Hf O O Hf O O O O Hf Hf Hf O Hf O O O O O Hf O O O O O Hf O Hf Hf O Hf O O O Hf O Hf O O O O O Hf O O O O Sr O O O Ca O O Sr Sr Sr Ca Sr Sr O O", "tags": "1010001100100101101101001010101101011000111101100110110100011001010110001221222122211212222212121222111211211122111121211121212211112222212111211111111111111111", "positions_angstrom": [[3.757, 10.168, 12.678], [5.356, 6.507, 5.912], [5.625, 1.447, 9.194], [4.18, 5.397, 5.751], [1.628, 4.806, 5.679], [1.114, 8.47, 7.846], [5.002, 2.168, 10.504], [3.777, 6.153, 13.104], [8.049, 5.33, 6.124], [6.78, 2.412, 8.577], [10.167, 4.269, 11.544], [6.089, 2.103, 6.06], [2.906, 4.525, 7.975], [4.376, 9.771, 11.239], [0.042, 10.028, 6.047], [7.589, 3.835, 11.535], [3.885, 1.32, 12.808], [6.75, 5.894, 5.319], [2.921, 5.6, 9.203], [4.49, 9.498, 13.922], [1.043, 8.726, 6.254], [5.577, 7.996, 9.775], [2.514, 9.02, 5.695], [9.442, 9.755, 8.38], [0.322, 1.886, 9.552], [4.476, 9.098, 7.598], [2.18, 9.863, 12.554], [7.927, 3.803, 6.632], [10.225, 9.94, 12.776], [8.487, 1.21, 6.829], [8.901, 3.788, 10.617], [1.265, 3.183, 9.745], [0.017, 8.71, 9.004], [7.008, 4.446, 14.116], [3.513, 2.834, 6.038], [1.126, 4.351, 10.868], [8.326, 1.148, 16.26], [0.571, 7.324, 5.593], [4.574, 1.642, 6.411], [4.758, 7.742, 8.432], [4.951, 2.3, 12.091], [0.828, 0.928, 10.76], [6.291, 0.053, 9.706], [4.608, 3.795, 12.568], [0.358, 5.767, 6.032], [9.289, 2.339, 9.966], [0.759, 8.989, 10.405], [5.62, 6.753, 7.495], [9.351, 6.058, 8.558], [1.492, 5.681, 10.01], [8.784, 4.88, 9.471], [4.083, 9.208, 6.017], [3.931, 5.224, 10.453], [7.531, 3.32, 13.098], [9.804, 0.37, 7.251], [9.632, 7.399, 9.362], [4.896, 7.964, 5.293], [0.142, 5.61, 7.653], [4.504, 1.344, 8.016], [6.787, 8.938, 11.906], [2.145, 4.224, 12.116], [0.369, 1.413, 7.956], [4.37, 0.25, 5.594], [3.611, 4.989, 12.057], [9.456, 5.36, 5.297], [9.574, 2.22, 16.211], [3.315, 7.041, 8.598], [0.827, 10.038, 11.643], [5.839, 9.308, 10.69], [8.207, 6.273, 7.444], [3.06, 4.377, 6.352], [7.349, 2.369, 7.041], [6.34, 7.299, 17.948], [9.858, 5.196, 23.651], [6.362, 8.002, 23.706], [8.298, 10.19, 19.623], [1.112, 9.154, 23.275], [9.86, 10.445, 23.652], [8.109, 3.903, 23.28], [8.085, 3.4, 18.097], [1.11, 7.684, 21.885], [1.108, 5.159, 21.693], [2.859, 5.196, 23.647], [0.261, 4.83, 14.788], [9.899, 3.808, 19.825], [2.86, 1.32, 22.177], [1.172, 1.146, 18.001], [8.112, 9.152, 23.28], [6.357, 2.753, 23.707], [6.359, 1.316, 22.182], [1.11, 3.904, 23.275], [8.108, 2.432, 21.893], [6.315, 3.687, 19.859], [2.861, 6.57, 22.177], [8.088, 4.863, 19.608], [4.618, 10.409, 21.694], [8.063, 6.077, 17.994], [2.861, 8.006, 23.702], [4.615, 5.16, 21.695], [4.61, 3.903, 23.277], [2.892, 6.283, 20.074], [6.338, 6.285, 19.982], [1.11, 10.253, 19.522], [8.111, 7.683, 21.891], [9.918, 9.077, 19.893], [4.862, 3.525, 17.767], [8.109, 5.156, 21.697], [2.832, 7.647, 18.296], [9.828, 7.584, 18.305], [2.81, 2.484, 17.864], [4.613, 7.684, 21.889], [9.858, 1.317, 22.18], [6.164, 7.617, 16.026], [2.902, 3.796, 19.483], [2.803, 9.093, 19.733], [6.366, 0.805, 19.865], [8.109, 10.407, 21.697], [6.351, 2.307, 18.311], [6.359, 5.194, 23.654], [8.37, 0.822, 17.924], [9.776, 7.417, 16.356], [4.472, 6.229, 17.996], [1.108, 10.409, 21.693], [9.988, 2.437, 18.3], [9.863, 8.005, 23.703], [4.415, 10.362, 19.578], [4.614, 9.154, 23.278], [1.108, 2.432, 21.886], [1.142, 4.96, 19.566], [4.431, 0.981, 17.871], [4.964, 8.797, 18.405], [9.829, 6.3, 19.999], [6.361, 6.567, 22.181], [4.611, 2.434, 21.887], [9.859, 6.568, 22.178], [6.36, 10.444, 23.656], [2.861, 10.446, 23.645], [0.999, 3.719, 17.858], [2.858, 2.756, 23.701], [2.909, 8.047, 16.364], [4.619, 4.926, 19.538], [2.842, 1.103, 20.038], [9.86, 2.755, 23.704], [9.872, 1.116, 19.991], [1.198, 6.364, 18.115], [0.417, 9.178, 15.433], [2.81, 2.982, 15.961], [6.35, 2.078, 12.93], [8.604, 10.372, 15.367], [0.408, 2.849, 14.304], [0.944, 8.913, 17.975], [6.802, 1.792, 16.232], [2.084, 5.54, 15.83], [5.07, 3.168, 15.18], [8.057, 0.138, 13.046], [4.676, 9.411, 16.15], [8.754, 5.232, 15.769], [5.762, 7.333, 13.6], [8.825, 2.479, 13.469], [7.838, 8.622, 18.503]]}, "structure_after_r2SCAN": {"cell_angstrom": [10.5, 10.5, 29.0], "elements": "Si Si Si O O O O O Si O O O O O O O O O Si O Si O O O Si O O O O O Si O Si O O Si Si O Si Si Si O O O Si O O O Si O O Si O Si Si O O O O O O O O Si O O O Si Si O Si Si Hf O O Hf Hf O Hf O O O O O O Hf O Hf O Hf Hf O O Hf Hf O O O O Hf O O Hf O O O O Hf Hf Hf O Hf O O O O O Hf O O O O O Hf O Hf Hf O Hf O O O Hf O Hf O O O O O Hf O O O O Sr O O O Ca O O Sr Sr Sr Ca Sr Sr O O", "tags": "1010001100100101101101001010101101011000111101100110110100011001010110001221222122211212222212121222111211211122111121211121212211112222212111211111111111111111", "positions_angstrom": [[3.739, 10.176, 12.557], [5.356, 6.507, 5.912], [5.626, 1.452, 9.18], [4.18, 5.397, 5.751], [1.628, 4.806, 5.679], [1.114, 8.47, 7.846], [4.986, 2.173, 10.472], [3.727, 6.1, 13.192], [8.049, 5.33, 6.124], [6.78, 2.412, 8.577], [10.114, 4.307, 11.491], [6.089, 2.103, 6.06], [2.906, 4.525, 7.975], [4.339, 9.807, 11.101], [0.042, 10.028, 6.047], [7.505, 3.857, 11.416], [3.856, 1.315, 12.735], [6.75, 5.894, 5.319], [2.898, 5.61, 9.197], [4.495, 9.464, 13.744], [1.043, 8.726, 6.254], [5.588, 7.99, 9.764], [2.514, 9.02, 5.695], [9.442, 9.755, 8.38], [0.305, 1.895, 9.543], [4.476, 9.098, 7.598], [2.164, 9.869, 12.492], [7.927, 3.803, 6.632], [10.202, 9.924, 12.729], [8.487, 1.21, 6.829], [8.861, 3.787, 10.578], [1.244, 3.189, 9.748], [0.017, 8.71, 9.004], [6.953, 4.6, 13.955], [3.513, 2.834, 6.038], [1.075, 4.379, 10.84], [8.154, 1.42, 16.029], [0.571, 7.324, 5.593], [4.574, 1.642, 6.411], [4.758, 7.742, 8.432], [4.921, 2.311, 12.055], [0.793, 0.92, 10.732], [6.321, 0.066, 9.664], [4.534, 3.797, 12.507], [0.358, 5.767, 6.032], [9.268, 2.332, 9.949], [0.771, 8.973, 10.389], [5.62, 6.753, 7.495], [9.351, 6.058, 8.558], [1.458, 5.698, 9.976], [8.775, 4.858, 9.413], [4.083, 9.208, 6.017], [3.887, 5.282, 10.476], [7.476, 3.414, 13.007], [9.804, 0.37, 7.251], [9.626, 7.4, 9.36], [4.896, 7.964, 5.293], [0.142, 5.61, 7.653], [4.504, 1.344, 8.016], [6.77, 8.999, 11.857], [2.075, 4.268, 12.104], [0.369, 1.413, 7.956], [4.37, 0.25, 5.594], [3.545, 5.005, 12.063], [9.456, 5.36, 5.297], [9.372, 2.525, 16.011], [3.315, 7.041, 8.598], [0.808, 10.035, 11.61], [5.83, 9.334, 10.635], [8.207, 6.273, 7.444], [3.06, 4.377, 6.352], [7.349, 2.369, 7.041], [6.153, 7.527, 17.74], [9.656, 5.448, 23.389], [6.159, 8.255, 23.444], [8.1, 10.44, 19.375], [0.909, 9.406, 23.013], [9.658, 10.698, 23.39], [7.907, 4.156, 23.018], [7.883, 3.633, 17.885], [0.908, 7.936, 21.623], [0.906, 5.412, 21.431], [2.656, 5.449, 23.385], [0.215, 5.109, 14.57], [9.701, 4.063, 19.59], [2.658, 1.573, 21.915], [0.975, 1.375, 17.735], [7.91, 9.405, 23.018], [6.155, 3.006, 23.445], [6.157, 1.569, 21.92], [0.907, 4.156, 23.013], [7.905, 2.685, 21.631], [6.102, 3.931, 19.621], [2.658, 6.822, 21.915], [7.891, 5.1, 19.364], [4.416, 10.662, 21.432], [7.88, 6.312, 17.754], [2.659, 8.259, 23.44], [4.413, 5.413, 21.433], [4.408, 4.156, 23.015], [2.686, 6.545, 19.808], [6.13, 6.529, 19.727], [0.915, 10.502, 19.271], [7.908, 7.935, 21.629], [9.72, 9.334, 19.63], [4.655, 3.77, 17.532], [7.907, 5.409, 21.435], [2.626, 7.903, 18.052], [9.619, 7.843, 18.06], [2.599, 2.727, 17.631], [4.41, 7.937, 21.627], [9.655, 1.57, 21.918], [6.0, 7.82, 15.831], [2.702, 4.051, 19.241], [2.611, 9.354, 19.485], [6.17, 1.061, 19.615], [7.907, 10.66, 21.435], [6.147, 2.556, 18.087], [6.157, 5.446, 23.392], [8.211, 1.053, 17.675], [9.543, 7.716, 16.117], [4.264, 6.463, 17.729], [0.906, 10.662, 21.431], [9.794, 2.679, 18.085], [9.661, 8.258, 23.441], [4.219, 10.613, 19.32], [4.411, 9.406, 23.016], [0.905, 2.685, 21.624], [0.942, 5.222, 19.294], [4.239, 1.217, 17.608], [4.782, 9.033, 18.185], [9.642, 6.553, 19.74], [6.159, 6.82, 21.919], [4.408, 2.687, 21.626], [9.657, 6.821, 21.917], [6.158, 10.696, 23.394], [2.659, 10.699, 23.384], [0.806, 3.94, 17.636], [2.656, 3.008, 23.439], [2.733, 8.348, 16.125], [4.409, 5.172, 19.284], [2.645, 1.363, 19.766], [9.658, 3.008, 23.442], [9.677, 1.363, 19.749], [1.011, 6.595, 17.816], [0.299, 9.426, 15.245], [2.603, 3.178, 15.707], [6.313, 2.152, 12.898], [8.471, 10.647, 15.147], [0.392, 3.091, 14.269], [0.765, 9.142, 17.751], [6.621, 2.035, 16.013], [2.095, 5.907, 15.437], [4.92, 3.492, 15.047], [8.068, 0.277, 12.823], [4.557, 9.658, 15.938], [8.716, 5.454, 15.578], [5.798, 7.371, 13.5], [8.808, 2.62, 13.331], [7.62, 8.861, 18.298]]}, "run_times": ["melt and quench of 2 cells with the learned potential PET-MAD, 64 runs (160 atoms): 2,532 to 5,174 s each on 4 vCPUs (AMD EPYC, Intel Xeon).", "r²SCAN relaxation, 127 runs (160 atoms): 103 to 1,049 s each on 16 vCPUs (AMD EPYC, Intel Xeon).", "HSE06 single point, 4 runs (160 atoms): 415 to 643 s each on 16 vCPUs (AMD EPYC)."]}